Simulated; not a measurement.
{"formula": "EuPO4", "space_group": "P2_1/c", "property": "relaxed structure and ground state", "method": {"name": "vdW-DF3-opt2", "program": "VASP 6.6.1", "in_general": "The crystal is relaxed with density functional theory in VASP, a plane-wave PAW code, using vdW-DF3-opt2, a nonlocal van der Waals functional, with spin. DFT starts from a learned potential's guess (PET-MAD or PET-OMat) where that lies near the starting structure, and from the starting structure too where the guess goes far. A few collinear magnetic orders are tried wherever a moment survives, and the relaxation keeps the starting symmetry unless such an order lowers it. All this is at 0 K, for perfectly ordered crystals, without zero-point energy, spin–orbit coupling or a Hubbard U. VASP gives the energies, forces and stresses, and our own optimiser moves the atoms and the cell, with the stress corrected for the finite cutoff.", "caveats": ["The ground state's runs didn't search the filling of the open d or f shell, so a state of lower energy, perhaps with a gap, may have been missed."]}, "caution": "Some of these results are doubtful; see the notes after them.", "values": {"volume_Å3_per_atom": 11.98, "density_g_per_cm3": 5.7, "formation_energy_eV_per_atom": -2.897, "band_gap_eV": 0.0, "magnetic_order": "ferromagnetic", "net_spin_moment_μB_per_formula_unit": 6.0, "largest_atomic_spin_moment_μB": 6.07}, "structure": {"cell": {"a": 6.388, "b": 6.923, "c": 8.076, "beta": 126.36}, "sites": [["Eu", "4e", 0.1805, 0.1584, 0.2807], ["P", "4e", 0.31, 0.6636, 0.1961], ["O", "4e", 0.1176, 0.6634, 0.6161], ["O", "4e", 0.1897, 0.505, 0.251], ["O", "4e", 0.3374, 0.6048, 0.0247], ["O", "4e", 0.4078, 0.2132, 0.1228]], "relaxed_in": "vdW-DF3-opt2", "starting_structure": "a measured one from the Crystallography Open Database", "before_relaxation": {"space_group": "P2_1/c", "cell": {"a": 6.349, "b": 6.862, "c": 8.017, "beta": 126.26}, "sites": [["Eu", "4e", 0.1839, 0.156, 0.2815], ["P", "4e", 0.3101, 0.6615, 0.1971], ["O", "4e", 0.1184, 0.665, 0.6167], ["O", "4e", 0.1896, 0.5012, 0.2487], ["O", "4e", 0.3373, 0.6022, 0.0257], ["O", "4e", 0.4085, 0.2135, 0.1204]]}}, "measured": ["Measured at an unlisted temperature: a = 6.349 Å, b = 6.862 Å, c = 8.017 Å and β = 126.26° (Ni et al., American Mineralogist 80, 21, 1995; COD 9001652). The relaxed volume is 2.1% larger. In the measured cell, the relaxed fractional coordinates put every atom within 0.04 Å of its measured place."], "notes_on_the_results": {"notes": ["Relaxed EuPO₄: space group P2_1/c, 24 atoms in the primitive cell, 11.98 Å³ per atom, 5.70 g/cm³", "Neighbours: Eu has 9 O at 2.40 to 2.78 Å [1 more O at 3.17 Å]. P has 4 O (1 at 1.54, 2 at 1.55 and 1 at 1.56 Å). O1 has 1 P at 1.56 Å and 3 Eu (1 at 2.50, 1 at 2.58 and 1 at 2.78 Å). O2 has 1 P at 1.55 Å and 2 Eu at 2.42 and 2.46 Å. O3 has 1 P at 1.55 Å and 2 Eu at 2.42 and 2.52 Å. O4 has 1 P at 1.54 Å and 2 Eu at 2.40 and 2.47 Å.", "Formation energy: −2.897 eV per atom, from bcc Eu (space group Im-3m, antiferromagnetic in vdW-DF3-opt2), black P (space group Cmce; measured enthalpies usually start from red P or else from white P, which lies higher) and O₂ molecules.", "A moment of about 6 μB marks Eu as trivalent, or nearly so. The real trivalent ion has no moment in its ground state, since its orbital moment, which is left out here, cancels its spin. Functionals also tend to put its one empty majority-spin 4f level too low, which can make a gap far too narrow.", "Magnetism: ferromagnetic, with a net moment of 6.00 μB per formula unit (μ₀M = 0.972 T). The moments within atomic spheres, whose radii are about 0.4 of each atom's shortest bond and so grow with it, are Eu 6.07, O1 −0.04, O2 −0.04, O3 −0.05, O4 −0.06 μB.", "This is the lowest state found from nine collinear starts. On the structure relaxed from parallel spins, rougher runs with fewer k-points give the states these energies in meV per Eu, by the share of Eu–Eu pairs that are opposed: parallel, 0; all at 4.02 Å, none at 4.11 Å, all at 4.28 Å and all at 5.30 Å, +25; half at 4.02 Å, none at 4.11 Å, all at 4.28 Å and half at 5.30 Å, +26; none at 4.02 Å, all at 4.11 Å, none at 4.28 Å and all at 5.30 Å, +28. With each relaxed and with the full k-points, the best other state lies 25 meV per Eu higher. The list leaves out further states, from +32 up.", "Band gap (vdW-DF3-opt2): none, as the valence and conduction bands overlap, by at least 0.08 eV. The density of states at the Fermi level, averaged over about 0.1 eV, is 1.31 per eV per atom. Its spin polarisation is 100%, in favour of the majority spin. It is a half-metal: the minority spin has a gap of 4.54 eV, with the Fermi level 0.48 eV above the gap's lower edge. But vdW-DF3-opt2 puts europium's filled 4f states too high, which often closes a gap, and makes what is said of the two spins unreliable. The electrons here nearly fill whole bands, so the real crystal may well be a semiconductor."], "on_the_method": {"caveats": ["A moment of about 6 μB marks Eu as trivalent, or nearly so. The real trivalent ion has no moment in its ground state, since its orbital moment, which is left out here, cancels its spin. Functionals also tend to put its one empty majority-spin 4f level too low, which can make a gap far too narrow.", "The density of states at the Fermi level, averaged over about 0.1 eV, is 1.31 per eV per atom. Its spin polarisation is 100%, in favour of the majority spin. It is a half-metal: the minority spin has a gap of 4.54 eV, with the Fermi level 0.48 eV above the gap's lower edge. But vdW-DF3-opt2 puts europium's filled 4f states too high, which often closes a gap, and makes what is said of the two spins unreliable."]}}, "run_times": {"this_calculation": ["The learned potential PET-OMat, first guess at the structure, which DFT may not use (24 atoms): 8 s on 4 vCPUs (AMD EPYC).", "VASP, vdW-DF3-opt2 single point, 13 runs (spin-polarised): from 3.6 min (24 atoms, 3×3×3 k-mesh, light settings) to 2.5 h (48 atoms, 24 k-points, light settings) on 32 vCPUs, summing to 6.7 h.", "The learned potential PET-OMat, finite-difference Hessian to precondition DFT's relaxation, 2 runs: 12 s (24 atoms) and 12 s (48 atoms) on 4 vCPUs.", "VASP, vdW-DF3-opt2 relaxation, 2 runs (spin-polarised): 24 min (24 atoms, 72 k-points, 4 steps) and 73 min (48 atoms, 36 k-points, 5 steps) on 32 vCPUs.", "VASP, vdW-DF3-opt2 single point with band energies (24 atoms, 160 k-points, bands at 205 k-points, spin-polarised): 23 min on 32 vCPUs (AMD EPYC).", "Together these used 279 vCPU-hours."]}}